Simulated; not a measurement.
{"formula": "CeRhSn", "space_group": "P-62m", "property": "Mössbauer parameters", "of": {"nucleus": "119Sn"}, "method": {"name": "r²SCAN", "program": "dft", "known_error": "In our tests its isomer shifts missed 27 measured ones by 0.12 mm/s on average, and its splittings were typically a quarter off, and too large for tin(II)."}, "notes": ["The parameters are for atoms at rest. Velocities are for the γ ray of 23.87 keV. The splitting has the sign of eQVzz, for the excited level's tabulated quadrupole moment Q of −132 mb (Stone, IAEA, INDC(NDS)-0833, 2021).", "The hyperfine field rests on the calculated magnetic order, leaves out its orbital and dipolar parts, and isn't given as a value. At Sb in Pd₂MnSb it was 15% too large (Phys. Rev. C 13, OSTI 7362589).", "The isomer shift is against CaSnO₃ or SnO₂, from the density at the nucleus by a straight line that is fitted to the measured shifts of 27 sites. How well it ranks similar crystals hasn't been tested.", "Spin–orbit coupling is left out, which can move the gradients at and beside Ce and Sn. In our tests it moved some heavy elements' by next to nothing, and Bi's in Bi₂Se₃ by over half.", "The gradients are those of the magnetic state, whose order, uneven filling of the orbitals or slight distortion can give a site a gradient or an asymmetry that the structure's symmetry forbids.", "A range runs over a site's atoms, which the magnetic state makes differ.", "The remaining notes are on the crystal's structure and ground state.", "r²SCAN leaves the 4f electron of trivalent Ce at the Fermi level, which can make an insulator a metal. A partly filled 4f shell has several states in r²SCAN, and a calculation can end in one that is up to 0.1 eV per atom above the lowest.", "r²SCAN can give a metal moments that are too large, or that the real one lacks, and can choose the wrong order."], "caution": "The crystal's structure or ground state is in some doubt; see the notes after the results.", "values": {"sites": {"Sn": {"isomer_shift_mm_per_s": 1.76, "quadrupole_splitting_mm_per_s": {"from": -0.74, "to": -0.7}, "Vzz_1e21_V_per_m2": {"from": 8.1, "to": 8.53}, "asymmetry": {"from": 0.49, "to": 0.54}, "Vzz_axis": "at right angles to c", "contact_hyperfine_field_T": null}}}, "structure": {"cell": {"a": 7.464, "c": 4.092}, "sites": [["Ce", "3f", 0.4153, 0, 0], ["Rh", "1a", 0, 0, 0], ["Rh", "2d", "1/3", "2/3", 0.5], ["Sn", "3g", 0.7501, 0, 0.5]], "relaxed_in": "r²SCAN", "starting_structure": "a calculated one from the Materials Project"}, "ground_state": {"method": "r²SCAN", "program": "dft", "energy_above_hull_meV_per_atom": 0, "magnetic_order": "antiferromagnetic", "kind_of_order_is_decided_in_this_method": false}, "notes_on_the_results": {"notes": ["At Sn the calculation gives a contact hyperfine field of zero.", "By Löwdin's projections, Sn's valence shell holds 1.32 s and 2.80 p electrons, of which the p orbital along the axis of Vzz holds 0.85 electrons, and the two across it 0.97 each on average. These counts move charge from anions to cations, so they compare only between sites with like neighbours, and to about 0.03 electron. In our tests an imbalance of under 0.2 electron followed the gradient poorly. In a few test crystals an s electron was worth about +3.6 mm/s of shift, and a p electron −0.4.", "The remaining notes are on the crystal's structure and ground state.", "Learned potentials relaxed some other structures of this formula and put them higher, and DFT didn't calculate them, so one may still be lower.", "The magnetic order is undecided, since the lowest states are too close to rank with confidence.", "In its magnetic order, a distortion strains the crystal by up to 0.2% and shifts atoms by up to 0.06 Å, which is averaged out in the structure that is given."]}, "run_times": {"this_property": ["r²SCAN single point with electric field gradients, 2 runs (18 atoms, spin-polarised): 5.5 min (240 k-points) and 8.8 min (576 k-points) on 16 vCPUs (AMD EPYC).", "r²SCAN single point (18 atoms, 288 k-points, spin-polarised): 7.9 min on 16 vCPUs (AMD EPYC).", "Together these used 5.9 vCPU-hours."]}}